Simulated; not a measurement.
{"formula": "CsPaV2O7", "space_group": "P4/mmm", "property": "effective masses", "method": {"name": "r²SCAN without spin–orbit coupling or phonons, as the bare bands' conductivity masses, averaged over each edge's carriers at 300 K", "program": "The DFT code and BoltzTraP2 26.3.1"}, "notes": ["A carrier's mass is the harmonic mean over directions.", "The distance to the next band is the least at one k-point, among the states within 0.1 eV of the edge.", "The moments are held in their order, which a real crystal may have lost at 300 K. Another order, even of nearly the same energy, can halve or double a heavy mass.", "Values are capped at 50 mₑ. A heavier mass is only rough, and the interpolation's noise can make it far too light.", "In reality an actinide's 5f bands are much changed by spin–orbit coupling and by correlation, which are left out, so the figures for any edge that is made of them are only a rough guide.", "The remaining notes are on the crystal's structure and ground state.", "Few compounds of Pa have been made, so a missing competing phase is likelier than usual.", "r²SCAN can choose the wrong magnetic order, or give one to a crystal that really has none."], "caution": "Some of these results are doubtful; see the notes after them.", "structure": {"cell": {"a": 3.754, "c": 10.808}, "sites": [["Cs", "1a", 0, 0, 0], ["Pa", "1b", 0, 0, 0.5], ["V", "2h", 0.5, 0.5, 0.3053], ["O", "1d", 0.5, 0.5, 0.5], ["O", "2h", 0.5, 0.5, 0.1535], ["O", "4i", 0, 0.5, 0.3558]], "relaxed_in": "r²SCAN", "starting_structure": "a calculated one from the Alexandria database"}, "values": {"electron_mass_mₑ": 6.8, "electron_masses_by_direction_mₑ": {"in the ab plane": 4.6, "along c": "over 50"}, "electron_density_of_states_mass_mₑ": 9.1, "effective_density_of_conduction_states_at_300_K_per_cm3": 6.9e+20, "distance_to_the_next_conduction_band_of_its_spin_eV": 0.0, "hole_mass_mₑ": 8.4, "hole_masses_by_direction_mₑ": {"in the ab plane": 5.6, "along c": "over 50"}, "hole_density_of_states_mass_mₑ": 19, "effective_density_of_valence_states_at_300_K_per_cm3": 2.2e+21, "distance_to_the_next_valence_band_of_its_spin_eV": 0.11}, "ground_state": {"method": "r²SCAN", "program": "dft", "energy_above_hull_meV_per_atom": 89, "magnetic_order": "antiferromagnetic"}, "notes_on_the_results": {"notes": ["Electrons: 4.56 mₑ in the ab plane and 340 along c, with a harmonic mean of 6.80. Their density-of-states mass, with all bands and valleys, is 9.08 mₑ. At the edge's own wavevector, the next band of its spin lies 0.10 eV higher. Among the states within 0.1 eV of the edge, that vertical distance falls to zero.", "Holes: 5.61 mₑ in the ab plane and over 100000 along c, with a harmonic mean of 8.42. Their density-of-states mass, with all bands and valleys, is 19.5 mₑ. At the edge's own wavevector, the next band of its spin lies 0.14 eV lower. Among the states within 0.1 eV of the edge, that vertical distance falls to about 0.11 eV.", "The gap of these bands, 0.47 eV, is well under HSE06's, 2.19, but HSE06 can overstate the gaps of such compounds, so either may be the nearer.", "The real crystal may be a metal, without these band edges.", "The magnetic cell is twice as large as the crystal's primitive cell. That folds the bands, so the next band can be the same one, brought from another wavevector.", "The remaining notes are on the crystal's structure and ground state.", "Without a U, the gap in r²SCAN of a compound with moments on an open d shell can be several times too narrow."], "on_the_method": {"known_error": "We have no test on magnets or on bands as narrow as its electrons' and holes', whose masses depend strongly on the functional, and whose real carriers often hop as small polarons."}}, "run_times": {"this_property": ["r²SCAN single point with band energies, 5 runs (22 atoms, 147 k-points, spin-polarised): from 23 s (bands at 1 k-point) to 86 s (bands at 320 k-points) on 16 vCPUs, summing to 4.4 min.", "BoltzTraP2, band interpolation and Boltzmann transport (22 atoms, 22 bands, 180 irreducible k-points): 5 s on 4 vCPUs (AMD EPYC).", "Together these used 71 vCPU-minutes."]}}